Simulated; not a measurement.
{"formula": "RbTbSe2", "space_group": "R-3m", "property": "relaxed structure and ground state", "method": {"name": "LDA", "program": "our DFT code", "in_general": "The crystal is relaxed with density functional theory in our DFT code, a plane-wave PAW code, using LDA, the local density approximation, with spin. DFT starts from a learned potential's guess (PET-MAD or PET-OMat) where that lies near the starting structure, and from the starting structure too where the guess goes far. A few collinear magnetic orders are tried wherever a moment survives, and the relaxation keeps the starting symmetry unless such an order lowers it. All this is at 0 K, for perfectly ordered crystals, without zero-point energy, spin–orbit coupling, a Hubbard U or long-range dispersion forces.", "caveats": ["Holding 4f in the core can leave false steps in formation energy against La and Lu, which keep it in the valence. We haven't measured them in LDA. A frozen 4f shell overstates the lanthanides' contraction. In our r²SCAN tests against measured cells, insulators' volumes were typically 2% too large with Pr or Nd and 1 to 2% too small with Dy to Tm, against 0.5% too large with Y, La or Lu.", "Its PAW files were made for PBE, and in tests two programs' LDA formation energies typically differed by 0.01 eV per atom, and by 0.02 in oxides.", "Our PAW files hold the 4f electrons of Tb in the core, as those of a trivalent ion, so its 4f moments and levels are left out unless a method treats that shell by name."]}, "notes": ["Tb is calculated as trivalent, with its 4f electrons held in the core, so their moment and levels are left out. Its PAW file is pslibrary's, regenerated by Quantum ESPRESSO 7.5's atomic code with an added f projector that was set by agreement with VASP.", "Holding 4f in the core can leave false steps in formation energy against La and Lu, which keep it in the valence. We haven't measured them in LDA. A frozen 4f shell overstates the lanthanides' contraction. In our r²SCAN tests against measured cells, insulators' volumes were typically 2% too large with Pr or Nd and 1 to 2% too small with Dy to Tm, against 0.5% too large with Y, La or Lu."], "values": {"volume_Å3_per_atom": 28.6, "density_g_per_cm3": 5.84, "formation_energy_eV_per_atom": -1.774, "band_gap_eV": 1.59, "least_direct_gap_eV": 2.32, "magnetic_order_without_4f_moments": "none"}, "structure": {"cell": {"a": 4.132, "c": 23.206}, "sites": [["Rb", "3a", 0, 0, 0], ["Tb", "3b", 0, 0, 0.5], ["Se", "6c", 0, 0, 0.2333]], "relaxed_in": "LDA", "starting_structure": "a measured one from the Crystallography Open Database", "before_relaxation": {"space_group": "R-3m", "cell": {"a": 4.22, "c": 23.631}, "sites": [["Rb", "3a", 0, 0, 0], ["Tb", "3b", 0, 0, 0.5], ["Se", "6c", 0, 0, 0.2327]]}}, "measured": ["Measured at 153 K: a = 4.220 Å and c = 23.631 Å (Deng et al., Inorganic Chemistry, 2002; COD 4318775). The relaxed volume is 5.8% smaller. In the measured cell, the relaxed fractional coordinates put every atom within 0.02 Å of its measured place."], "notes_on_the_results": {"notes": ["Relaxed RbTbSe₂: space group R-3m, 4 atoms in the primitive cell, 28.60 Å³ per atom, 5.84 g/cm³", "Neighbours: Rb has 6 Se at 3.33 Å [RbSe₆ octahedron, angles 77 to 103°]. Tb has 6 Se at 2.84 Å [TbSe₆ octahedron, angles 87 to 93°]. Se has 3 Tb at 2.84 Å and 3 Rb at 3.33 Å.", "Formation energy: −1.774 eV per atom, from bcc Rb (space group Im-3m), hcp Tb (space group P6_3/mmc) and trigonal Se (space group P3_121).", "Magnetism: no moments survive from a start with parallel spins. Tb's 4f moment is left out, since its 4f electrons are held in the core.", "Band gap (LDA): 1.59 eV, indirect, from Γ to the zone-boundary point k = (0, 0.5, 1). The least direct gap is 2.32 eV, at the zone-boundary point k = (0, 0.5, 1). Here k is in the reciprocal axes of the conventional cell."]}, "run_times": {"this_calculation": ["Our DFT code, LDA single point, 2 runs (4 atoms): 3 s (100 k-points, spin-polarised) and 3 s (392 k-points) on 4 vCPUs (AMD EPYC).", "Our DFT code, LDA relaxation (4 atoms, 100 k-points, 5 steps): 9 s on 4 vCPUs (AMD EPYC).", "Our DFT code, LDA single point with band energies, 2 runs (4 atoms, 100 k-points): 2 s (bands at 8 k-points) and 3 s (bands at 68 k-points) on 4 vCPUs (AMD EPYC).", "Together these used 80 vCPU-seconds."]}}